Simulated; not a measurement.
{"property": "capture of carriers at a defect's level", "host": "crystalline InGaZnO₄, with Ga and Zn ordered in rows", "formula": "InGaZnO4", "space_group": "P2/m", "defect": "Al on a site of Ga next to an interstitial F", "symbol": "Al_Ga–F_i", "level": "(+2/+1)", "series": ["Capture at the levels of Al_Ga–F_i in crystalline InGaZnO₄, with Ga and Zn ordered in rows", "Capture at the (+2/+1) level of Al_Ga in crystalline InGaZnO₄, with Ga and Zn ordered in rows, alone and with a neighbouring defect", "Capture at the (+2/+1) level of F_i in crystalline InGaZnO₄, with Ga and Zn ordered in rows, alone and with a neighbouring defect"], "method": "Every value is calculated by DFT, and not measured, in our plane-wave PAW DFT code. Each is under its method's name: the screened hybrid HSE06; DD-r²SCAN, which is r²SCAN with a share of 1/ε∞ = 0.247 of unscreened exact exchange; the middle-range hybrid HISS; or plain r²SCAN, whose gap is too narrow. The cell has 168 sites, on r²SCAN's lattice, with one mean-value k-point and smooth cutoffs centred on 510 eV (HSE06 and HISS) and 570 eV (DD-r²SCAN and r²SCAN). Each charge's start came from a search of many sites, shapes and spins in r²SCAN and HSE06, on an earlier build. HSE06 relaxed those starts. To find two states that a downhill path joins, one charge's structure is then given the other charge and relaxed. Each method relaxed both states at those spins, and followed each along the line through the minima, with closed shells kept unpolarised. Lower electronic states were searched for at both minima's structures, and not at the other points. The points take a looser SCF tolerance than the default, which moved a test's energy by under 0.2 meV. Where the carrier leaves its orbital on the defect, the difference of the two curves is extended as a straight line. Levels have Kumagai and Oba's correction (Phys. Rev. B 89, 195205), and count from that method's own band edges. The ions beyond the cell are added, as a second vibration that a point charge displaces, to the relaxation energies, Huang–Rhys factors, light, barriers and cross-sections. Cross-sections follow Alkauskas, Yan and Van de Walle (Phys. Rev. B 90, 075202), on each method's anharmonic curves. All take HSE06's electron–phonon coupling with the bands within 26 meV of the edge, uncorrected for the cell's charge, and a point charge's Sommerfeld factor at HSE06's harmonic mean mass. That analysis is by our own code. There is no spin–orbit coupling, dispersion term, vibrational entropy or narrowing of the gap by vibrations.", "lab_check": {"result": "This kind missed most of the marks that were set before it was compared with measurements. Only its levels passed. The figures are HSE06's, mostly for Si, Ge and GaN, and no gate oxide or silicon nitride was checked.", "levels": "Passed in HSE06 and DD-r²SCAN, and missed in the other two. 55 of 57 were found, and missed by 0.13 eV on average (10% of the gap), and by up to 0.67. DD-r²SCAN's missed by 0.13, HISS's by 0.18 and r²SCAN's by 0.28. Differences within a host missed by 0.14 eV, which is 90% of their mean size, though those over 0.2 eV had the right sign in 93% of pairs. The only three in oxides (Ga₂O₃ and ZnO) were all about 0.4 eV too shallow (34 to 71% of their depth). HSE06's gaps of GaN and AlN are 8% too narrow, and the other hybrids' 5 to 16% too wide. Oxides' gaps may be further off.", "relaxation_energies": "Missed. 20 were too large by 0.17 eV on average (53% of the measured mean), as an offset and not a factor, and the other hybrids' were larger still. In GaN about 0.07 eV of that comes from how the measured ones are defined. Changes within a host were good to 28%, and those over 0.1 eV had the right sign in 96% of pairs. Ten phonon energies were 37% too low, largely as they leave out the ions beyond the cell.", "light": "Missed. All 16 energies were too low, by 0.45 eV on average (17%; DD-r²SCAN's missed by 12% and HISS's by 11%) and by up to 1.3 in ZnO, though changes over 0.2 eV within a host all had the right sign. Ten widths in GaN were within 11% on average, but their order was unreliable.", "cross_sections": "Missed badly. 30 of 44 got a value. The 16 that release under three times their relaxation energy were off by a median factor of 10, and by up to 10⁵. The other 14 were off by a median factor of about 6,000, and by up to 10¹⁰ or more, nearly all too low, as were all 7 at attractive centres.", "barriers": "Missed. The cross-sections' own had a value for only 11, which missed by 0.02 eV on average, or as much as their size. Of the 16 classical barriers on the curves, 8 were under 0.1 eV, and the rest were 0.12 to 2.3 eV. So a high barrier or a small cross-section here doesn't show that the real capture is slow."}, "known_error": "A random sample, of 69 levels of 25 defects, was repeated in HSE06 in a cell about twice as large, at one k-point. In gaps over 2 eV the levels moved by 0.3% of the gap on average, the relaxation energies by 1.5% of their mean and the barriers by 5% of theirs. In narrower gaps those were 1.3%, 7% and 27%, the last mostly in a few cases. Cross-sections typically moved under twofold, but at worst by over 10⁵ (in Ge). By the later, fuller set of those repeats, about one in nine distances between the minima, and one in seven Huang–Rhys factors, moved by 10% or more. Searching 26 crossings in all coordinates changed their barriers by about 20% of their mean, and lowered 5 by over 0.1 eV. In a small cell, VASP's HSE06 repeated 172 sums of the two relaxation energies to 0.3% of their mean in the wider gaps, and to 0.5% in the narrower. In one more it ended in another electronic state, and was 55% higher. A barrier that rests on an extended curve is rough. Searching 61 defects again, with three times the random moves, found a lower state at 7 of their 183 stable charges (4%).", "definitions": "Q is the mass-weighted distance along the straight line from the higher charge's minimum (x = 0) to the lower's (x = 1). A charge's relaxation energy is its energy at the other's structure above its own minimum. Its phonon energy is from the cell's curvature along Q about that minimum, and its Huang–Rhys factor counts the phonons in its relaxation. A barrier on the curves is the least classical energy at which the two states meet, with the carrier at its band's edge. Tunnelling or a crossing off the line can make a real activation energy far lower, and a repulsive centre's field adds to it. Marcus's is (released − λ)²/4λ, for the mean relaxation energy λ, where the two are within twofold. A capture is inverted if it releases more than the final charge's relaxation energy. Light's energies are vertical ones, between the level and that band's edge. They're given where they lie in the gap and both charges keep the carrier on the defect, and don't show that it glows. A width is at half height, for a Gaussian. It takes one vibration along the line for all those in the cell, and so is narrower than they would give wherever soft and stiff ones both take part. A cross-section is for direct capture by many phonons alone, into one final structure, and is the coefficient over √(3kT/m), with the density-of-states mass. It leaves out capture through excited or hydrogen-like states, other vibrations, Auger capture and light, so a real one can be far larger. The carrier is taken to be in its band, though many oxides trap holes by themselves. A host's atom between the sites, with an empty site beside it, has sometimes just swung aside by about 1 Å, with its bonds whole. A small v is a vacancy.", "notes_with_values_in_HSE06_unless_they_name_another_method": ["Some of these results are doubtful; see the notes after them."], "band_gap_eV": {"HSE06": 3.02, "DD-r²SCAN": 4.08, "HISS": 4.04, "r²SCAN": 1.79}, "level_above_valence_band_eV": {"HSE06": 0.06, "DD-r²SCAN": 0.67, "HISS": 0.55, "r²SCAN": -0.37}, "distance_between_the_minima_u½Å": {"HSE06": 3.59, "DD-r²SCAN": 3.8, "HISS": 3.93, "r²SCAN": 0.82}, "longest_move_of_an_atom_Å": {"HSE06": 0.3, "DD-r²SCAN": 0.29, "HISS": 0.31, "r²SCAN": 0.06}, "part_of_each_relaxation_energy_from_ions_beyond_the_cell_eV": 0.26, "states": [{"charge": 2, "net_spin_μB": 3, "structure_in_HSE06": "One Al lies on a 5-fold site of Ga, with 5 O at 1.82 to 1.96 Å and 1 F at 1.84 Å. One F lies between the sites, with 1 Al at 1.84 Å, 2 Zn at 2.01 to 2.03 Å and 3 O at 2.29 to 2.47 Å. Those two atoms are 1.84 Å apart.", "relaxation_is_a_rough_one_from_an_extended_curve_in": "HSE06, DD-r²SCAN and HISS", "relaxation_energy_eV": {"HSE06": 0.85, "DD-r²SCAN": 1.14, "HISS": 1.29, "r²SCAN": 0.28}, "phonon_energy_meV": {"HSE06": 22, "DD-r²SCAN": 24, "HISS": 25, "r²SCAN": 16}, "Huang_Rhys_factor": {"HSE06": 30.0, "DD-r²SCAN": 40.0, "HISS": 45.0, "r²SCAN": 5.0}}, {"charge": 1, "net_spin_μB": 2, "structure_in_HSE06": "One Al lies on a 5-fold site of Ga, with 1 F at 1.85 Å and 5 O at 1.85 to 2.00 Å. One F lies between the sites, with 1 Al at 1.85 Å, 2 Zn at 1.95 to 2.04 Å and 3 O at 2.25 to 2.43 Å. Those two atoms are 1.85 Å apart. Of the host's other atoms, these have drawn apart: Zn–O from 2.00 to 2.67 Å.", "relaxation_energy_eV": {"HSE06": 1.24, "DD-r²SCAN": 1.48, "HISS": 1.57, "r²SCAN": 0.29}, "phonon_energy_meV": {"HSE06": 30, "DD-r²SCAN": 30, "HISS": 30, "r²SCAN": 19}, "Huang_Rhys_factor": {"HSE06": 36.0, "DD-r²SCAN": 44.0, "HISS": 47.0, "r²SCAN": 5.2}}], "electron_capture": {"reaction": "Al_Ga–F_i(+2) + e⁻ → Al_Ga–F_i(+1)", "centre": "attractive", "energy_released_eV": {"HSE06": 2.96, "DD-r²SCAN": 3.41, "HISS": 3.5, "r²SCAN": 2.16}, "barrier_rests_on_an_extended_curve_in": "HSE06, DD-r²SCAN, HISS and r²SCAN", "barrier_on_the_curves_eV": {"r²SCAN": "over 2.5"}, "Marcus's_barrier_eV": {"HSE06": 0.88, "DD-r²SCAN": 0.85, "HISS": 0.75, "r²SCAN": "over 2.5"}, "emitted_light_eV": {"HSE06": 1.72, "DD-r²SCAN": 1.93, "HISS": 1.93}, "its_width_at_0_K_eV": {"DD-r²SCAN": 0.51, "HISS": 0.53}, "no_cross_section": "No usable electron–phonon coupling was obtained."}, "hole_capture": {"reaction": "Al_Ga–F_i(+1) + h⁺ → Al_Ga–F_i(+2)", "centre": "repulsive", "energy_released_eV": {"HSE06": 0.06, "DD-r²SCAN": 0.67, "HISS": 0.55, "r²SCAN": -0.37}, "barrier_rests_on_an_extended_curve_in": "DD-r²SCAN and r²SCAN", "barrier_on_the_curves_eV": {"DD-r²SCAN": 0.06}, "Marcus's_barrier_eV": {"HSE06": 0.23, "DD-r²SCAN": 0.08, "HISS": 0.14, "r²SCAN": 0.37}, "absorbed_light_that_frees_the_carrier_eV": {"HSE06": 1.3, "DD-r²SCAN": 2.15, "HISS": 2.12}, "no_cross_section": "No usable electron–phonon coupling was obtained."}, "agreement_between_methods": {"the_level_lies": {"in the gap's lower half": "HSE06, DD-r²SCAN and HISS", "outside the gap": "r²SCAN"}, "the_lower_barrier_on_the_curves_is": {"the hole's": "HSE06, DD-r²SCAN, HISS and r²SCAN"}, "the_electron's_capture_is": {"inverted": "HSE06, DD-r²SCAN, HISS and r²SCAN"}, "the_hole's_capture_is": {"not inverted": "HSE06, DD-r²SCAN, HISS and r²SCAN"}, "range_of_λ_among_the_hybrids_as_percent_of_its_mean": 30}, "atoms_in_HSE06": {"orbital_that_takes_the_carrier": "By Löwdin's projections at x = 0.5 and one k-point, which can make like atoms differ, it has 55% on O4 (mostly p) and 16% on O9 (mostly p), and 5% on the half of the atoms that is furthest from the defect.", "bonds_and_near_distances_that_change_most_Å_from_+2_to_+1": ["Zn2–O4 2.521 → 2.075", "O6–Zn2 2.087 → 2.354", "O4–O9 2.45 → 2.68", "O4–Al1 1.963 → 1.860", "Zn3–O4 2.406 → 2.309", "Ga1–O8 2.333 → 2.268", "Zn3–O11 1.938 → 1.998"], "columns": "atom | place at x = 0, in Å from the defect's middle | move to x = 1, in Å | moments at x = 0 and 1, in μB | Bader charges likewise", "nearest_atoms": ["Al1 | 0.79 0.46 -0.01 | 0.01 -0.13 0.03 | 0.02 0.01 | 2.59 2.59", "F1 | -0.79 -0.46 0.01 | -0.10 0.06 0.02 | 0.03 0.03 | -0.83 -0.83", "O1 | 2.37 1.36 -0.22 | -0.01 -0.06 0.01 | 0.00 0.00 | -1.46 -1.46", "O2 | 0.80 0.45 1.87 | -0.02 0.01 0.04 | 0.04 0.02 | -1.42 -1.42", "O3 | -0.61 1.81 -0.25 | 0.08 -0.01 0.06 | 0.60 0.70 | -1.02 -0.94", "O4 | 1.26 -1.44 -0.17 | -0.16 -0.06 0.03 | 0.69 0.00 | -0.95 -1.45", "O5 | 0.81 0.42 -1.98 | -0.02 0.01 -0.01 | 0.02 0.02 | -1.40 -1.40", "Zn1 | -2.65 0.32 0.09 | -0.07 -0.02 0.02 | 0.01 0.01 | 1.40 1.40", "Zn2 | -1.02 -2.48 0.09 | 0.29 0.04 0.00 | 0.01 0.01 | 1.40 1.40", "O6 | -2.88 -1.70 -0.45 | -0.02 0.00 -0.01 | 0.21 0.35 | -1.22 -1.13", "O7 | -2.48 0.44 2.05 | -0.03 0.00 0.02 | 0.01 0.01 | -1.30 -1.30", "Zn3 | 0.81 -1.49 -2.53 | 0.07 -0.02 0.10 | 0.01 0.00 | 1.36 1.36", "Ga1 | -0.80 3.58 0.22 | 0.00 0.01 -0.03 | 0.00 0.01 | 1.98 1.98", "Ga2 | 2.71 -2.53 0.20 | -0.11 0.06 -0.07 | 0.01 0.00 | 1.99 1.99", "O8 | -0.78 3.29 -2.10 | -0.01 0.02 0.04 | 0.27 0.16 | -1.18 -1.25", "O9 | 2.49 -2.38 -2.07 | 0.08 -0.07 -0.10 | 0.16 0.00 | -1.25 -1.34", "O10 | -4.11 -2.41 -2.34 | 0.02 0.02 0.06 | 0.67 0.55 | -0.90 -0.99", "O11 | 0.76 -1.49 -4.46 | 0.01 0.00 0.04 | 0.00 0.00 | -1.31 -1.31"]}, "curves_in_HSE06": {"columns": "x | Q in u½Å | the cell's energy in eV above its own minimum, of Al_Ga–F_i(+2) | of Al_Ga–F_i(+1). Brackets mark a point that the curve leaves out, as one charge's electrons are changing their state there or before it, and a dash one that wasn't obtained.", "points": ["-1.61 | -5.78 | 2.629 | –", "-1.22 | -4.39 | 1.425 | –", "-0.84 | -3.00 | 0.623 | –", "-0.44 | -1.59 | 0.164 | (1.163)", "0.00 | 0.00 | 0.000 | (0.978)", "0.25 | 0.90 | 0.046 | 0.637", "0.50 | 1.80 | 0.172 | 0.301", "0.75 | 2.69 | 0.344 | 0.080", "1.00 | 3.59 | (0.450) | 0.000", "1.34 | 4.80 | (0.628) | 0.176", "1.61 | 5.77 | (1.082) | 0.644", "1.86 | 6.67 | (1.876) | 1.454", "2.09 | 7.50 | (3.073) | 2.667"]}, "host_crystal": {"primitive_cell_Å": ["6.6346 0.0248 0.0275", "-1.6479 2.8543 0.0000", "1.6985 0.9806 8.6074"], "supercell_matrix": [[-2, -3, 1], [0, 3, -1], [-1, -3, -1]], "nearest_image_Å": 13.2, "means_over_directions_in_r²SCAN": {"optical_permittivity": 4.05, "static_permittivity": 11.9, "mean_longitudinal_optical_phonon_meV": 70}, "masses_of_one_band_and_valley_in_HSE06": {"electron": {"density_of_states": 0.25, "harmonic_mean": 0.25}, "hole": {"density_of_states": 2.1, "harmonic_mean": 1.7}}}, "notes_on_the_results": {"notes_with_values_in_HSE06_unless_they_name_another_method": ["The search for starts, in HSE06 or r²SCAN, met a state well under its own lowest Al_Ga–F_i(+1), at this charge or another, in which the host had rearranged further or another defect had formed. That state wasn't taken as a start.", "In HSE06 the carrier changes its orbital on the defect between the minima. The curves keep to one orbital, so barriers beyond that change are less sure.", "In r²SCAN an atom ended over 0.25 Å from its start, so the values are for another structure than HSE06's.", "In r²SCAN the level lies outside the gap, so one of the two charges would give up its carrier to a band.", "In r²SCAN the carrier's orbital reaches across much of the cell, so its values may depend on the cell's size."]}, "run_times": ["HSE06 relaxation and search for lower electronic states in our DFT code, 3 runs (169 atoms): 40 to 69 s each on one H100.", "HSE06 in our DFT code: both charges' relaxations, the points of both curves, and the searches for lower electronic states (169 atoms): 336 s on one H100.", "HSE06 relaxation of the perfect supercell, and band edges in the primitive cell, in our DFT code (168 atoms): 20 s on one H200.", "HSE06 electron–phonon couplings with the band edges in our DFT code (169 atoms): 122 s on one H100.", "DD-r²SCAN in our DFT code: both charges' relaxations, the points of both curves, and the searches for lower electronic states (169 atoms): 492 s on one H100.", "DD-r²SCAN relaxation of the perfect supercell, and band edges in the primitive cell, in our DFT code (168 atoms): 20 s on one H200.", "HISS in our DFT code: both charges' relaxations, the points of both curves, and the searches for lower electronic states (169 atoms): 431 s on one H100.", "HISS relaxation of the perfect supercell, and band edges in the primitive cell, in our DFT code (168 atoms): 41 s on one H200.", "r²SCAN in our DFT code: both charges' relaxations, the points of both curves, and the searches for lower electronic states (169 atoms): 1,841 s on 32 vCPUs (AMD EPYC 9755).", "r²SCAN relaxation of the perfect supercell, and band edges in the primitive cell, in our DFT code (168 atoms): 36 s on 32 vCPUs (AMD EPYC)."]}